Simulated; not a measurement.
{"formula": "Pb4V2O4(Se2O5)(SeO3)4", "space_group": "Fdd2", "property": "relaxed structure and ground state", "method": {"name": "PBEsol", "program": "dft", "in_general": "The crystal is relaxed with density functional theory in a plane-wave PAW code, using PBEsol, a GGA functional, with spin. DFT starts from a learned potential's guess (PET-MAD or PET-OMat) where that lies near the starting structure, and from the starting structure too where the guess goes far. A few collinear magnetic orders are tried wherever a moment survives, and the relaxation keeps the starting symmetry unless such an order lowers it. All this is at 0 K, for perfectly ordered crystals, without zero-point energy, spin–orbit coupling, a Hubbard U or long-range dispersion forces.", "caveats": ["Spin–orbit coupling, which is left out, may narrow this gap. In our tests on 186 insulators with lead, pooled over methods from PBE and r²SCAN to hybrids and G₀W₀, it took 0.3 eV off the gap in the median, and up to 1.4."]}, "structure": {"cell": {"a": 12.205, "b": 24.957, "c": 13.047}, "sites": [["Pb", "16b", 0.1039, 0.2115, 0], ["Pb", "16b", 0.1194, 0.1295, 0.7209], ["V", "16b", 0.1089, 0.1329, 0.2572], ["Se", "16b", 0.0989, 0.0596, 0.9602], ["Se", "16b", 0.1065, 0.4503, 0.7255], ["Se", "16b", 0.1205, 0.0288, 0.5087], ["O", "8a", 0, 0, 0.4442], ["O", "16b", 0.0154, 0.4272, 0.5358], ["O", "16b", 0.0289, 0.4038, 0.7934], ["O", "16b", 0.0452, 0.211, 0.5628], ["O", "16b", 0.047, 0.0567, 0.8389], ["O", "16b", 0.0609, 0.0554, 0.6146], ["O", "16b", 0.0611, 0.1683, 0.1613], ["O", "16b", 0.0663, 0.224, 0.8044], ["O", "16b", 0.07, 0.157, 0.3958], ["O", "16b", 0.0744, 0.3303, 0.4631], ["O", "16b", 0.0847, 0.3703, 0.204]], "relaxed_in": "PBEsol", "starting_structure": "a measured one from the Crystallography Open Database", "before_relaxation": {"space_group": "Fdd2", "cell": {"a": 12.215, "b": 25.029, "c": 13.015}, "sites": [["Pb", "16b", 0.1076, 0.2117, 0], ["Pb", "16b", 0.1216, 0.1295, 0.722], ["V", "16b", 0.1074, 0.1321, 0.2568], ["Se", "16b", 0.0979, 0.0598, 0.9608], ["Se", "16b", 0.1096, 0.4501, 0.7256], ["Se", "16b", 0.118, 0.0287, 0.5089], ["O", "8a", 0, 0, 0.4459], ["O", "16b", 0.0154, 0.427, 0.5333], ["O", "16b", 0.0303, 0.4059, 0.7921], ["O", "16b", 0.0435, 0.2107, 0.5601], ["O", "16b", 0.0477, 0.0562, 0.8403], ["O", "16b", 0.0582, 0.0557, 0.6135], ["O", "16b", 0.0593, 0.1678, 0.1602], ["O", "16b", 0.0693, 0.2258, 0.8046], ["O", "16b", 0.0697, 0.1571, 0.3961], ["O", "16b", 0.0772, 0.3317, 0.4604], ["O", "16b", 0.0874, 0.3697, 0.2046]]}}, "values": {"volume_Å3_per_atom": 15.05, "density_g_per_cm3": 5.82, "formation_energy_eV_per_atom": -1.299, "band_gap_eV": 2.29, "least_direct_gap_eV": 2.32, "magnetic_order": "none"}, "measured": ["Measured at an unlisted temperature: a = 12.215 Å, b = 25.029 Å and c = 13.015 Å (Yeon et al., Inorganic Chemistry, 2011; COD 4327891). The relaxed volume is 0.1% smaller. In the measured cell, the relaxed fractional coordinates put every atom within 0.06 Å of its measured place."], "notes_on_the_results": {"notes": ["Relaxed Pb₄V₂O₄(Se₂O₅)(SeO₃)₄: space group Fdd2, 66 atoms in the primitive cell, 15.05 Å³ per atom, 5.82 g/cm³", "Neighbours: Pb1 has 7 O at 2.42 to 2.91 Å [2 more O at 3.11 Å]. Pb2 has 6 O at 2.42 to 2.79 Å [2 more O at 3.03 to 3.10 Å]. V has 5 O (2 at 1.64 to 1.65 and 3 at 1.93 to 1.97 Å, the nearest two 110° apart). Se1, Se2 and Se3 have 3 O at 1.68 to 1.84 Å [SeO₃ trigonal pyramid]. O1 has 2 Se at 1.84 Å (126° apart). O2 has 1 Se at 1.74 Å and 1 V at 1.93 Å (Se–O–V 130°). O3 and O9 have 1 Se at 1.74 to 1.75 Å, 1 V at 1.96 to 1.97 Å (Se–O–V 128 to 131°) and 1 Pb at 2.70 to 2.79 Å. O4 has 1 Se at 1.68 Å and 1 Pb at 2.78 Å (Se–O–Pb 112°). O5 has 1 Se at 1.71 Å and 3 Pb (1 at 2.54, 1 at 2.67 and 1 at 2.91 Å). O6 has 1 Se at 1.70 Å and 1 Pb at 2.42 Å (Se–O–Pb 130°). O7 and O10 have 1 V at 1.64 to 1.65 Å and 1 Pb at 2.42 to 2.46 Å (V–O–Pb 135 to 146°). O8 and O11 have 1 Se at 1.68 to 1.72 Å and 2 Pb at 2.47 to 2.68 Å. The shortest Pb–V distance is 3.81 Å and Pb–Pb 3.98 Å.", "DFT ends in this structure both from the starting structure and from a learned potential's guess.", "Formation energy: −1.299 eV per atom, from fcc Pb (space group Fm-3m), bcc V (space group Im-3m), trigonal Se (space group P3_121) and O₂ molecules.", "Magnetism: no moments survive from a start with parallel spins.", "Band gap (PBEsol): 2.29 eV, indirect, from Γ to a point near k = (0.6, 0, 0). The least direct gap is 2.32 eV, at Γ. Spin–orbit coupling, which is left out, may narrow this gap. In our tests on 186 insulators with lead, pooled over methods from PBE and r²SCAN to hybrids and G₀W₀, it took 0.3 eV off the gap in the median, and up to 1.4. Here k is in the reciprocal axes of the conventional cell."]}, "run_times": {"this_calculation": ["The learned potential PET-OMat, first guess at the structure, which DFT may not use (66 atoms): 19 s on 4 vCPUs (Intel Xeon).", "PBEsol single point, 3 runs (66 atoms): from 21 s (9 k-points, spin-polarised) to 31 s (45 k-points) on 16 vCPUs (AMD EPYC), summing to 74 s.", "PBEsol relaxation, 2 runs (66 atoms, 9 k-points): 30 s (9 steps) and 42 s (11 steps) on 16 vCPUs.", "PBEsol single point with band energies, 3 runs (66 atoms, 9 k-points): from 19 s (bands at 9 k-points) to 56 s (bands at 42 k-points) on 16 vCPUs (AMD EPYC), summing to 99 s.", "Together these used 67 vCPU-minutes."]}}